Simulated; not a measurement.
{"formula": "TlGeSbO6", "space_group": "P-31c", "property": "band gap", "method": {"name": "HSE06, without phonons or spin–orbit coupling, but for the values that name the coupling", "program": "dft", "known_error": "In our tests on 31 oxides and halides of Zn, Cd, Ga, In, Ge, Sn or Sb, HSE06's gap was nearly always narrower than the measured one, by 0.55 eV on average."}, "notes": ["HSE06's band edges were sought on its k-mesh, at points where the ground state's bands lie at or near their edges, and where its own levels pointed to a narrower gap. So a place that symmetry doesn't fix is usually taken from those bands, and is only rough.", "The change that spin–orbit coupling makes to the gap is from HSE06 made self-consistent with it.", "Coordinates of k are in the reciprocal axes of the conventional cell."], "values": {"band_gap_eV": 2.25, "gap_type": "indirect", "valence_top_at": "near k = (0.47, −0.13, 0.33)", "conduction_bottom_at": "Γ", "least_direct_gap_eV": 2.33, "least_direct_gap_at": "Γ", "band_gap_with_spin_orbit_eV": 2.26, "least_direct_gap_with_spin_orbit_eV": 2.33}, "structure": {"cell": {"a": 5.116, "c": 9.456}, "sites": [["Tl", "2b", 0, 0, 0], ["Ge", "2c", "1/3", "2/3", 0.25], ["Sb", "2d", "2/3", "1/3", 0.25], ["O", "12i", 0.0125, 0.3725, 0.1385]], "relaxed_in": "r²SCAN", "starting_structure": "a calculated one from the Alexandria database"}, "ground_state": {"method": "r²SCAN", "program": "dft", "energy_above_hull_meV_per_atom": 0, "band_gap_eV": 1.15, "band_gap_with_spin_orbit_eV": 1.16, "magnetic_order": "none"}, "run_times": {"this_property": ["HSE06 single point with band energies, 2 runs (18 atoms): 19 s (75 k-points, bands at 4 k-points) and 22 s (32 k-points, bands at 2 k-points) on 16 vCPUs.", "HSE06+SOC single point with band energies (18 atoms, 32 k-points, bands at 2 k-points): 2.6 min on 32 vCPUs (Intel Xeon).", "Together these used 95 vCPU-minutes."]}}